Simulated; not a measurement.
{"formula": "Sb2O5", "space_group": "Pbam", "property": "relaxed structure and formation energy", "method": {"name": "r²SCAN", "program": "our DFT code", "known_error": "On oxides and halides in our tests, it missed measured formation enthalpies by 0.07 eV per atom and volumes by 1% on average. Its competing phases and elements may have used any of our builds. Put on one zero, their energies agreed within 0.13 meV per atom in nine of ten, but about one magnetic run in fifty ended in another state."}, "notes": ["A learned potential took the relaxation's first steps, and DFT finished it. No distortion of lower symmetry was looked for, except any that an order of spins or orbitals brings, so the crystal may be unstable against one.", "The values with spin–orbit coupling rest on a further run, with no atom moved. All the others leave it out. In our tests on six compounds, our DFT code and VASP differed by 0.01 eV per atom on average in the coupling's effect on the formation energy.", "The hull is built from a list of measured and predicted phases of these elements, in the same method. Most of those were relaxed by a learned potential and then loosely by DFT, which in a few left the potential's cell as it was.", "A label such as O1 counts that element's sites, in the structure's order.", "The formation energy is relative to rhombohedral Sb and O₂ molecules."], "caution": "Some of these results are doubtful; see the notes after them.", "structure": {"cell": {"a": 6.24, "b": 7.29, "c": 3.745}, "sites": [["Sb", "4g", 0.226, 0.3838, 0], ["O", "2a", 0, 0, 0], ["O", "4g", 0.107, 0.6432, 0], ["O", "4h", 0.1951, 0.3459, 0.5]], "relaxed_in": "r²SCAN", "before_relaxation": {"source": "a calculated one from the Alexandria database", "space_group": "Pbam", "cell": {"a": 6.338, "b": 7.401, "c": 3.788}, "sites": [["Sb", "4g", 0.2263, 0.3846, 0], ["O", "2a", 0, 0, 0], ["O", "4g", 0.1069, 0.643, 0], ["O", "4h", 0.1907, 0.3399, 0.5]]}}, "values": {"formation_energy_eV_per_atom": -1.35, "energy_above_hull_meV_per_atom": 65, "cohesive_energy_eV_per_atom": 4.11, "band_gap_eV": 0.14, "gap_is_direct": false, "least_direct_gap_eV": 0.94, "density_g_per_cm3": 6.31, "volume_Å3_per_atom": 12.17, "magnetic_order": "none", "formation_energy_with_spin_orbit_eV_per_atom": -1.338, "band_gap_with_spin_orbit_eV": 0.15, "least_direct_gap_with_spin_orbit_eV": 0.95, "dimensions_of_bonding": 3, "is_polar": false, "nearest_neighbours_Å": {"Sb–O": 1.9}, "neighbours": {"Sb": "6 O at 1.90 to 2.09 Å [SbO₆ octahedron, angles 74 to 115°]", "O1": "2 Sb at 1.91 Å (180° apart)", "O2": "3 Sb (1 at 2.03, 1 at 2.04 and 1 at 2.09 Å)", "O3": "2 Sb at 1.90 Å (160° apart)"}, "shortest_distances_of_other_pairs_Å": {"Sb–Sb": 3.29}, "lowest_mixture_of_other_formulas": [{"formula": "SbO2", "space_group": "C2/c", "share_of_atoms": 0.857, "formation_energy_eV_per_atom": -1.499, "structure_is_from": "the Materials Project"}, {"formula": "O2", "space_group": "C2/m", "share_of_atoms": 0.143, "formation_energy_eV_per_atom": -0.028, "structure_is_from": "the Materials Project"}], "energy_above_that_mixture_meV_per_atom": -62}, "measured": ["Measured on Sb2O5 (phase not stated): band gap 3.0 eV (anodic passive film on the metal).", "Measured on Sb2O5 (cubic): cohesive energy 4.0952 eV per atom (0 K).", "Measured on Sb2O5 (C2/c): cohesive energy 4.2 eV per atom.", "Measured on Sb2O5 (C2/c): density 6.7 g/cm³.", "Measured on Sb2O5 (C2/c): formation enthalpy -971.9 kJ/mol, or -1.439 eV/atom (298 K, Barin thermochemical tables).", "Measured on Sb2O5 (C2/c): formation enthalpy -971.9 kJ/mol (298 K, Barin thermochemical tables).", "Measured on Sb2O5 (C2/c): formation enthalpy -232 kcal/mol (298 K).", "Measured on Sb2O5 (C2/c): volume 11.37 Å³/atom (diffraction)."], "notes_on_the_results": {"notes": ["With a gap as narrow as this crystal's, r²SCAN can put the wrong valley lowest, as it does in Ge.", "Through its 6 O, Sb shares an edge with 1 Sb, and corners with 7 Sb (Sb–O–Sb 126 to 180°).", "The crystal lies 65 meV per atom above another structure of this formula, a measured one (COD 9011205) in space group C2/c. That structure has a formation energy of −1.415 eV per atom and 11.5 Å³ per atom, and is listed with 14 atoms in its primitive cell. On its own mesh of k-points, that structure's gap is 1.4 eV in r²SCAN.", "No moments survive from a start with parallel spins.", "The band gap is indirect, from the zone-boundary point k = (0, 0, 0.5) to Γ. The least direct gap lies at Γ. Here k is in the reciprocal axes of the conventional cell.", "In r²SCAN, a gap as narrow as this crystal's is often half the real one, or less."]}, "run_times": {"relaxation_and_ground_state": ["The learned potential PET-MAD, first guess at the structure, which DFT may not use (14 atoms): 15 s on 4 vCPUs (AMD EPYC).", "Our DFT code, r²SCAN single point, 5 runs (14 atoms): from 10 s (48 k-points, spin-polarised) to 22 s (224 k-points) on 4 vCPUs (Intel Xeon), summing to 70 s.", "Our DFT code, r²SCAN relaxation (14 atoms, 224 k-points, 6 steps): 11 s on 16 vCPUs (Intel Xeon).", "Our DFT code, r²SCAN single point with band energies (14 atoms, 144 k-points, bands at 138 k-points): 8 s on 16 vCPUs (Intel Xeon).", "Our DFT code, r²SCAN single point with band energies (14 atoms, 144 k-points, bands at 8 k-points): 11 s on 4 vCPUs (Intel Xeon).", "Our DFT code, r²SCAN+SOC single point with band energies (14 atoms, 72 k-points, bands at 14 k-points): 9 s on 16 vCPUs (Intel Xeon).", "Together these used 14 vCPU-minutes."]}}